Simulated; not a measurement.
{"formula": "Hf2Ni9Te", "space_group": "P4/mmm", "property": "electric field gradients and quadrupole couplings", "method": {"name": "r²SCAN", "program": "our DFT code", "known_error": "In our tests on 74 crystals, none a known magnet or with a U, 83 quadrupole couplings lay typically 10% from the measured ones, but small ones can be far off, and in four salts with nearly degenerate d orbitals Fe's Mössbauer splittings were mostly 1.6 to 3 times too large."}, "notes": ["The gradients are for atoms at rest. Vzz is the tensor's principal value of largest size. A coupling is the size of eQVzz/h, for the isotope's tabulated quadrupole moment Q (Stone, IAEA, INDC(NDS)-0833, 2021). A site's number counts its element's sites in the structure's order.", "Spin–orbit coupling is left out, which can move the gradients at and beside Hf and Te. In our tests it moved some heavy elements' by next to nothing, and Bi's in Bi₂Se₃ by over half.", "The gradient at Ni1, Ni2, Ni3 and Ni4 is less sure than the known error says. In our repeats of gradients over 0.3 × 10²¹ V/m² that passed our other checks, our DFT code's and VASP's sizes differed by over a quarter at 17 of 48 sites of Ni and 12 of 44 of Ir, against 4% of all others.", "The gradients are those of the magnetic state, whose order, uneven filling of the orbitals or slight distortion can give a site a gradient or an asymmetry that the structure's symmetry forbids. Where it makes a site's atoms differ, the largest is given. An NQR line leaves out the hyperfine field of that order, which would split it."], "caution": "Some of these results are doubtful; see the notes after them.", "structure": {"cell": {"a": 3.695, "c": 11.151}, "sites": [["Hf", "2g", 0, 0, 0.3349], ["Ni", "1c", 0.5, 0.5, 0], ["Ni", "2e", 0, 0.5, 0.5], ["Ni", "2h", 0.5, 0.5, 0.3343], ["Ni", "4i", 0, 0.5, 0.17], ["Te", "1a", 0, 0, 0]], "relaxed_in": "r²SCAN", "starting_structure": "a calculated one from the Alexandria database"}, "values": {"sites": {"Hf": {"Vzz_1e21_V_per_m2": 1.66, "asymmetry": 0.0, "Vzz_axis": "along c", "isotope": "177Hf", "quadrupole_coupling_size_MHz": 135, "highest_NQR_line_MHz": 28.9}, "Ni1": {"Vzz_1e21_V_per_m2": -4.81, "asymmetry": 0.0, "isotope": "61Ni", "quadrupole_coupling_size_MHz": 18.9, "highest_NQR_line_MHz": 9.43}, "Ni2": {"Vzz_1e21_V_per_m2": -3.64, "asymmetry": 0.35, "isotope": "61Ni", "quadrupole_coupling_size_MHz": 14.3, "highest_NQR_line_MHz": 7.27}, "Ni3": {"Vzz_1e21_V_per_m2": -4.28, "asymmetry": 0.0, "isotope": "61Ni", "quadrupole_coupling_size_MHz": 16.8, "highest_NQR_line_MHz": 8.39}, "Ni4": {"Vzz_1e21_V_per_m2": -3.99, "asymmetry": 0.24, "isotope": "61Ni", "quadrupole_coupling_size_MHz": 15.6, "highest_NQR_line_MHz": 7.89}, "Te": {"Vzz_1e21_V_per_m2": 4.8, "asymmetry": 0.0}}}, "ground_state": {"method": "r²SCAN", "program": "our DFT code", "energy_above_hull_meV_per_atom": 100, "magnetic_order": "antiferromagnetic"}, "notes_on_the_results": {"notes": ["At Ni1, Ni2, Ni3, Ni4 and Te, a coarser mesh of k-points may change the gradient by up to a quarter, or by 0.04 × 10²¹ V/m² where it is small.", "The remaining notes are on the crystal's structure and ground state.", "DFT often gives a metal weak moments that the real one lacks, so this one's may not be real."]}, "run_times": {"this_property": ["Our DFT code, r²SCAN single point with electric field gradients, 2 runs (24 atoms, spin-polarised): 1.9 min (507 k-points) and 2.7 min (576 k-points) on 16 vCPUs (Intel Xeon)."]}}